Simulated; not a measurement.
{"subject": "AlAs with Si on 1.56% of the As sites (3.4×10²⁰ cm⁻³)", "series": ["Dopants on 1.56% of the As sites of AlAs (3.4×10²⁰ cm⁻³)", "Si on As in AlAs"], "host": {"name": "AlAs", "space_group": "F-43m", "conventional_vectors_ang": {"a": [5.679, 0.0, 0.0], "b": [0.0, 0.0, 5.679], "c": [0.0, -5.679, 0.0]}, "about": "Its lattice was relaxed beforehand in our DFT code, with r²SCAN.", "conduction_edge_at": "X", "valence_edge_at": "Γ"}, "cell": {"about": "One neutral dopant in a periodic cell with the undoped lattice, so the dopants form an ordered array, all of them substitutional, with no pairs, clusters or compensating defects. It doesn't show whether so much can be dissolved, or how much of it would be active in a real sample. In particular, one neutral dopant can't form a negative DX centre by taking another's electron.", "formula": "Al64As63Si", "nearest_dopants_apart_ang": 16.1, "vectors_ang": [[0.0, 11.357, 11.357], [11.357, 0.0, 11.357], [11.357, 11.357, 0.0]]}, "structure": {"method": "r²SCAN in VASP 6.6.1 (our patched build), on a k-mesh of 3×3×3, through Γ, with our own optimiser. PBEsol first relaxed 6 starts with no symmetry in a cell of 64 atoms: the dopant on its site, with its neighbours moved out or in, with a bond broken in either of two ways, and shaken. r²SCAN then relaxed the lowest few there, each with the symmetry that it nearly had, and the best once more with no symmetry and a bond stretched. The lowest, and up to three others that might be lower at this concentration, were then relaxed in this cell. A form with less symmetry is taken only if it's lower by about 0.03 eV. In r²SCAN, a dopant whose valence differs from the replaced atom's began with a moment, and unless one is given lost it, or was lower without it. A hybrid's own relaxation, which wasn't run, might trap a carrier that this leaves free.", "site": "As site, beside 4 Al", "point_group": "-43m", "keeps_the_site's_symmetry": true, "dopant's_move_ang": 0.0, "bonds_ang": ["Al 2.424", "Al 2.424", "Al 2.424", "Al 2.424"], "the_replaced_atom's_bonds_ang": ["Al 2.459", "Al 2.459", "Al 2.459", "Al 2.459"], "atoms_near_the_dopant_ang": ["Si 0.000 0.000 0.000", "Al -1.399 1.399 1.399", "Al -1.399 -1.399 -1.399", "Al 1.399 1.399 -1.399", "Al 1.399 -1.399 1.399", "As 2.843 2.843 -0.005", "As -2.844 -2.843 -0.005", "As 2.843 -0.005 2.843", "As 0.005 -2.843 2.843", "As -2.844 -0.005 -2.843", "As 0.005 2.843 -2.843", "As -0.005 2.843 2.843", "As -2.844 0.005 2.843", "As -2.843 2.844 0.005", "As -0.005 -2.843 -2.843", "As 2.843 0.005 -2.843", "As 2.843 -2.843 0.005"]}, "lattice_strain": {"method": "r²SCAN in VASP 6.6.1 (our patched build): the doped cell's stress, less the undoped cell's and corrected for the plane waves' cutoff and the forces left on its atoms, over the host's stiffness. This is the strain that would free the cell, to first order, averaged over the dopant's orientations. It includes the free carriers' own effect. The bands below are at the undoped lattice, and the gap's further change is the undoped host's under this strain, in r²SCAN.", "known_error": "Against measured lattices, for 17 dopants in Si, Ge, diamond, GaAs, GaSb and two oxides, the median error in the strain over the dopants' density was 0.25 Å³, or 9%, with every sign right, which passed our check. In those oxides, Nb's in SrTiO₃ was 1% too large, and Sn's in In₂O₃ 37% too small. It has no layered host.", "mean_linear_strain_percent": 0.022, "linear_strain_over_the_dopants'_density_ang3": 0.64, "gap's_further_change_eV": 0.001}, "bands": {"method": "Each method is a self-consistent run in VASP 6.6.1 (our patched build) on the structure above, with a Gaussian smearing of 0.08 eV and no spin–orbit coupling. Our own script unfolds its orbitals by projecting them on the host's Bloch states. A doped cell's band edge is where most of the weight of the host's edge state has gone, so the dopant's own states may lie in the gap beyond it. Where the dopant splits degenerate states, an edge or valley is the mean of those that fold onto one k-point of the cell. Changes are from the same cell with no dopant, and an edge's own shift is against the mean potential at the cores of the host's atoms beyond the dopant's neighbours. A share on an atom is that of the weight within all the atoms' spheres. Carriers count as free where over half of their orbital (or 35%, if that gives a whole number of them) lies on the host's few states nearest the edge, or nearly all on its nearest dozen, and the edge itself holds some. Two filled orbitals that share one such state evenly count as one. The plane waves reach 330 eV, with the PAW files Al_GW, As_GW and Si_GW. Levels are from the doped cell's valence edge, and their ranges are over the k-points that were run. The dopant's own are the states with over a quarter of their weight on it, within the energies that were looked at. For these levels, an edge that isn't well defined is taken as the undoped cell's, aligned by the potential at the cores, or, in a cell with no free carriers or partly filled band, as its lowest empty level, if that is higher.", "known_error": "Which of a dopant's carriers are bound, and its own levels, weren't checked against measurements, and one dopant in a cell can't be a mixture of charge states. Mo on 6.25% of In₂O₃'s In sites has no free electrons here in HSE06, though measured Mo-doped films have 2 to 5×10²⁰ cm⁻³. In our tests on F in ZnO and Al in Si, a cutoff of 620 eV with finer grids moved the meta-GGAs' change of gap, Fermi level and mass by at most 1%. For Al in 54 atoms of Si, a finer k-mesh moved HSE06's by 3%, 1% and under 1%. The array's shape matters. For 147 dopants in two shapes of cell, scaled to one concentration, r²SCAN's change of gap differed by a median of 0.012 eV (28% of it), and for one in ten by over 0.04 eV, or more than its own size.", "r²SCAN, a meta-GGA": {"k_mesh": "5×5×5, through Γ", "spin": "It was started with a moment, and lost it.", "outcome": "The dopant mixes so strongly with the host's valence band that its holes are neither clearly free nor clearly bound, so they are given no number, Fermi level or mass.", "undoped_gap_eV": 1.808, "conduction_edge": {"shift_eV": 0.019, "weight_kept_percent": 100, "on_the_dopant_percent": 0.4}, "valence_edge": {"note": "It isn't well defined, since the dopant spreads its weight over levels that lie well apart.", "split_between": [{"shift_eV": -0.202, "weight_percent": 25}, {"shift_eV": 0.123, "weight_percent": 75}]}, "valence_band_at_the_level_that_one_hole_for_each_dopant_would_reach": {"slope_over_the_undoped_band's": 0.85, "at_each_pair_of_k_points": [0.86, 0.86, 0.85, 0.85], "with_only_the_seven_nearest_put_down_to_the_array": 0.87, "with_the_array's_own_slowing": 0.69, "weight_kept_percent": 66, "on_the_dopant_percent": 10.0, "mostly_in_its_shell": "p", "on_the_replaced_atom_when_undoped_percent": 1.3}}, "TASK, a meta-GGA made for band gaps": {"k_mesh": "5×5×5, through Γ", "spin": "It was started with a moment, and lost it.", "outcome": "The dopant mixes so strongly with the host's valence band that its holes are neither clearly free nor clearly bound, so they are given no number, Fermi level or mass.", "undoped_gap_eV": 2.451, "conduction_edge": {"shift_eV": 0.017, "weight_kept_percent": 100, "on_the_dopant_percent": 0.5}, "valence_edge": {"note": "It isn't well defined, since the dopant spreads its weight over levels that lie well apart.", "split_between": [{"shift_eV": -0.196, "weight_percent": 28}, {"shift_eV": 0.145, "weight_percent": 71}]}, "valence_band_at_the_level_that_one_hole_for_each_dopant_would_reach": {"slope_over_the_undoped_band's": 0.83, "at_each_pair_of_k_points": [0.83, 0.83, 0.82, 0.82], "with_only_the_seven_nearest_put_down_to_the_array": 0.85, "with_the_array's_own_slowing": 0.64, "weight_kept_percent": 62, "on_the_dopant_percent": 12.0, "mostly_in_its_shell": "p", "on_the_replaced_atom_when_undoped_percent": 1.3}, "impurity_bands_in_the_gap": [{"mean_eV": 0.07, "range_eV": [0.03, 0.14], "filled_percent": 66, "on_the_dopant_percent": 13, "on_its_neighbours_percent": 9, "can_hold_electrons": 2}], "energies_looked_at_eV": [-1.0, 4.6]}, "LAK, a meta-GGA made for gaps and bonding": {"k_mesh": "5×5×5, through Γ", "spin": "It was started with a moment, and lost it.", "outcome": "The dopant mixes so strongly with the host's valence band that its holes are neither clearly free nor clearly bound, so they are given no number, Fermi level or mass.", "undoped_gap_eV": 2.168, "conduction_edge": {"shift_eV": 0.02, "weight_kept_percent": 100, "on_the_dopant_percent": 0.4}, "valence_edge": {"note": "It isn't well defined, since the dopant spreads its weight over levels that lie well apart.", "split_between": [{"shift_eV": -0.203, "weight_percent": 25}, {"shift_eV": 0.127, "weight_percent": 74}]}, "valence_band_at_the_level_that_one_hole_for_each_dopant_would_reach": {"slope_over_the_undoped_band's": 0.84, "at_each_pair_of_k_points": [0.85, 0.85, 0.84, 0.84], "with_only_the_seven_nearest_put_down_to_the_array": 0.86, "with_the_array's_own_slowing": 0.67, "weight_kept_percent": 64, "on_the_dopant_percent": 11.0, "mostly_in_its_shell": "p", "on_the_replaced_atom_when_undoped_percent": 1.3}}, "no_result": {"HSE06": "It wasn't run in this cell."}}, "run_times": ["PBEsol relaxation of a doped cell in VASP, 6 runs (64 atoms): 219 to 403 s each on 8 vCPUs (AMD EPYC, Intel Xeon).", "r²SCAN relaxation of a doped cell in VASP (64 atoms): 322 s on 16 vCPUs (AMD EPYC).", "r²SCAN relaxation of a doped cell in VASP, 3 runs (64 to 128 atoms): 490 to 1,541 s each on 32 vCPUs (AMD EPYC, Intel Xeon).", "r²SCAN bands of the doped cell in VASP, 2 runs (128 atoms): 1,885 to 6,888 s each on 32 vCPUs (AMD EPYC).", "r²SCAN stress of the doped cell in VASP (128 atoms): 4,582 s on 32 vCPUs (Intel Xeon).", "r²SCAN stress of the undoped cell in VASP (128 atoms): 2,025 s on 32 vCPUs (Intel Xeon).", "r²SCAN bands of the undoped cell in VASP (128 atoms): 1,588 s on 32 vCPUs (AMD EPYC).", "r²SCAN bands of the undoped cell with carriers in a uniform background in VASP (128 atoms): 1,582 s on 32 vCPUs (AMD EPYC).", "TASK bands of the doped cell in VASP (128 atoms): 4,287 s on 32 vCPUs (AMD EPYC).", "TASK bands of the undoped cell in VASP (128 atoms): 1,574 s on 32 vCPUs (AMD EPYC).", "TASK bands of the undoped cell with carriers in a uniform background in VASP (128 atoms): 1,496 s on 32 vCPUs (Intel Xeon).", "LAK bands of the doped cell in VASP (128 atoms): 2,593 s on 32 vCPUs (AMD EPYC).", "LAK bands of the undoped cell in VASP (128 atoms): 1,890 s on 32 vCPUs (AMD EPYC).", "LAK bands of the undoped cell with carriers in a uniform background in VASP (128 atoms): 1,885 s on 32 vCPUs (AMD EPYC)."]}